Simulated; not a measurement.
{"formula": "C5H11N", "space_group": "P2_1/c", "property": "Bader charges", "method": {"name": "r²SCAN+rVV10, with Bader's analysis of the density", "program": "our DFT code", "known_error": "In our tests on over 100 crystals, our DFT code's and VASP's mean charges of an element differed by 0.01 e in the median, and by about 0.3 e at most, in perchlorates, where our DFT code's match a calculation with all the electrons."}, "notes": ["Sites are numbered by element in the order of the structure's list, and are given only where an element's atoms differ by 0.05 e or more.", "A Bader charge is not an oxidation state: in a salt it's usually smaller, and in an alloy it also counts how the atoms share the space.", "Our own script averages the atoms' charges, and gives any maximum of the density on a bond between two like atoms of a non-metal or metalloid to those atoms.", "The remaining notes are on the crystal's structure and ground state.", "In a crystal of molecules, the gap in r²SCAN+rVV10 was typically 35 to 45% narrower than by G₀W₀ in our tests."], "structure": {"cell": {"a": 8.441, "b": 5.137, "c": 11.781, "beta": 97.21}, "sites": [["C", "4e", 0.1297, 0.1654, 0.1215], ["C", "4e", 0.1836, 0.1663, 0.2502], ["C", "4e", 0.2671, 0.5882, 0.7874], ["C", "4e", 0.2707, 0.1038, 0.0566], ["C", "4e", 0.3487, 0.6503, 0.6003], ["H", "4e", 0.0375, 0.0161, 0.1016], ["H", "4e", 0.0747, 0.1482, 0.5938], ["H", "4e", 0.0818, 0.196, 0.2977], ["H", "4e", 0.1789, 0.7481, 0.7751], ["H", "4e", 0.2327, 0.0898, 0.9646], ["H", "4e", 0.2671, 0.1724, 0.7712], ["H", "4e", 0.2613, 0.6905, 0.0801], ["H", "4e", 0.3122, 0.5823, 0.8787], ["H", "4e", 0.3589, 0.2612, 0.07], ["H", "4e", 0.4526, 0.695, 0.5567], ["H", "4e", 0.4597, 0.6984, 0.2491], ["N", "4e", 0.4012, 0.6329, 0.7228]], "relaxed_in": "r²SCAN+rVV10", "starting_structure": "a measured one from the Crystallography Open Database"}, "values": {"mean_charges_e": {"C": 0.16, "H": 0.03, "N": -1.13}, "charges_of_unlike_sites_e": {"C1": 0.02, "C2": 0.02, "C3": 0.36, "C4": 0.02, "C5": 0.36, "H1": -0.01, "H2": -0.01, "H3": -0.01, "H4": -0.02, "H5": 0.0, "H6": 0.01, "H7": -0.02, "H8": 0.0, "H9": -0.01, "H10": 0.0, "H11": 0.42}, "mean_basin_volumes_Å3": {"C": 8.1, "H": 6.7, "N": 12.5}}, "ground_state": {"method": "r²SCAN+rVV10", "program": "our DFT code", "energy_above_hull_meV_per_atom": 78, "magnetic_order": "none"}, "notes_on_the_results": {"notes": ["The remaining notes are on the crystal's structure and ground state.", "Its volume ends 7% smaller than in the measured structure from which it began. The calculation leaves out thermal and zero-point expansion."]}, "run_times": {"this_property": ["Our DFT code, r²SCAN+rVV10 single point with Bader charges (68 atoms, 80 k-points): 46 s on 16 vCPUs (Intel Xeon)."]}}